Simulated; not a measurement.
{"material": "amorphous Al₆₃P₃₀Si₇ oxide", "family": "silicate glasses and oxynitrides", "design": {"base": "Al", "second": "P", "second_percent": 30, "third": "Si", "third_percent": 7, "fourth": null, "fourth_percent": 0, "nitrogen": 0}, "nominal_atomic_percent": {"Al": 22.22, "O": 64.73, "P": 10.58, "Si": 2.47}, "method": "One cell of this glass, which learned potentials quenched from the melt and DFT then relaxed. One cell's values scatter about the glass's. Springs kept the hot anions from pairing. So fast a quench leaves more disorder than a real glass has, and the composition may really crystallise or unmix. VASP then calculated the cells in r²SCAN+rVV10 at one k-point, without spin. A cell counts as relaxed if no force is over 0.15 eV/Å. A learned potential proposes how the ions follow a strain or a field, and directions in which it slides are pinned. That can leave one cell's modulus a fifth too high. The moduli are Voigt's averages, an upper bound. Neighbours are counted within 1.32 times the cation's usual distance to its three nearest anions, and their means are over the cations. The mean bond length averages each kind of bond's median. The formation energy is from the elements' crystals and molecules, whose runs had their own cutoff and k-meshes, with no correction. The electrons' responses are plain r²SCAN's. The spectrum is of independent electrons on a finer mesh, with the empty bands raised by HSE06's shift. Tauc's line is fitted where α is 30,000 to 200,000 per cm, and no gap is given where it ends well below the cells' lowest transitions. The index is at 633 nm, from ε∞ in a finite field, with that spectrum's dispersion.", "check_against_measurements": {"summary": "Against measurements on dense films and bulk glasses of oxides and oxynitrides, this method's mean error, and its root-mean-square error in a change, were: density 1% low and 5% (45 cases); Young's modulus 18% low and 21% (29 cases); index 1% high and 3% (34 cases); dielectric constant κ 3% low and 37% (76 cases); Tauc gap 13% low and 23% (31 cases, and 1 with no value). Over amorphous materials of all sorts, they were 1% high and 2% for 50 bond lengths, and 1% high and 13% for 53 coordination numbers. No formation energy or thermal conductivity was compared.", "properties": {"density": {"bar": "met", "least_change_taken_as_resolved": "12%"}, "Young's modulus": {"bar": "missed, with an error in a change of 21% (23% among films), against a bar of 11% and 64% for predicting no change", "least_change_taken_as_resolved": "26%"}, "refractive index": {"bar": "missed, with an error in a change of 4.1% among films, against a bar of 3.5% and 19% for predicting no change", "least_change_taken_as_resolved": "7%"}, "dielectric constant κ": {"bar": "missed, with an error in a change of 37% (45% among films), against a bar of 15% and 90% for predicting no change", "least_change_taken_as_resolved": "45%"}, "Tauc gap": {"bar": "missed, with an error in a change of 23%, against a bar of 9% and 39% for predicting no change", "least_change_taken_as_resolved": "26%"}, "mean bond length": {"bar": "missed, with an error in a change of 2.7% among films, against a bar of 2% and 22% for predicting no change", "least_change_taken_as_resolved": "4%"}, "mean coordination number": {"bar": "missed, with an error in a change of 13% (15% among films), against a bar of 10% and 69% for predicting no change", "least_change_taken_as_resolved": "17%"}}}, "atoms_in_the_cell": {"Al": 22, "O": 64, "P": 10, "Si": 3}, "density_g_per_cm3": 2.894, "youngs_modulus_gpa": 107.479, "mean_coordination": 4.457, "mean_bond_length_angstrom": 1.734, "formation_energy_ev_per_atom": -2.929, "static_dielectric_constant": 6.361, "refractive_index": 1.594, "tauc_gap_ev": 6.69, "bulk_modulus_gpa": 73.433, "shear_modulus_gpa": 42.784, "electronic_dielectric_constant": 2.511, "hse06_gap_between_levels_at_gamma_ev": 5.834, "failures": [], "structure_from_the_learned_potential": {"cubic_cell_side_angstrom": 10.489, "positions_angstrom": {"Al": [[5.376, 1.341, 7.468], [1.714, 10.481, 0.293], [1.822, 2.918, 4.897], [9.475, 0.209, 0.232], [5.209, 3.009, 9.454], [1.283, 4.447, 2.553], [9.397, 6.725, 8.313], [2.395, 4.289, 0.005], [3.081, 7.043, 1.527], [8.793, 8.103, 3.321], [7.286, 5.71, 4.659], [4.026, 3.682, 2.187], [7.815, 3.917, 8.848], [3.388, 8.889, 4.175], [9.622, 3.38, 1.306], [9.364, 1.49, 6.8], [6.122, 10.348, 10.162], [6.947, 3.588, 6.365], [6.394, 6.355, 7.578], [2.386, 2.67, 7.639], [7.172, 0.953, 4.922], [9.315, 3.256, 4.384]], "O": [[8.112, 0.184, 7.122], [7.028, 1.161, 3.11], [1.156, 1.344, 4.198], [5.089, 0.38, 1.053], [9.378, 7.562, 1.679], [6.478, 6.276, 1.232], [1.311, 6.448, 5.492], [7.016, 8.25, 2.654], [5.031, 10.175, 6.943], [8.812, 1.684, 5.082], [1.747, 3.15, 9.243], [4.103, 6.767, 0.041], [2.206, 4.115, 6.557], [0.259, 2.101, 7.788], [2.88, 5.18, 1.664], [4.586, 8.344, 5.286], [2.427, 7.521, 3.497], [2.573, 3.729, 3.563], [5.936, 6.224, 3.689], [1.321, 7.142, 1.044], [4.838, 9.289, 9.465], [6.172, 1.983, 5.975], [10.085, 7.334, 9.807], [10.464, 5.59, 7.522], [4.031, 2.34, 8.089], [8.505, 6.859, 4.489], [4.299, 2.02, 2.791], [2.473, 10.331, 9.116], [7.878, 5.796, 8.514], [3.961, 3.416, 0.249], [4.772, 6.17, 8.219], [7.793, 4.01, 4.698], [0.224, 9.408, 0.697], [6.371, 8.009, 6.914], [9.358, 3.229, 9.868], [7.224, 9.321, 9.102], [0.217, 3.87, 5.365], [2.968, 7.9, 8.631], [0.822, 4.015, 0.879], [0.163, 0.191, 6.238], [2.632, 0.933, 1.4], [8.307, 4.427, 1.69], [6.031, 1.345, 9.179], [0.567, 5.882, 3.236], [2.23, 9.712, 5.235], [6.169, 3.692, 8.042], [2.525, 5.491, 9.144], [6.638, 9.768, 5.103], [9.102, 1.482, 1.6], [5.694, 4.072, 2.307], [2.849, 8.958, 0.498], [4.592, 7.674, 2.289], [9.459, 10.299, 9.043], [0.1, 8.229, 4.016], [8.867, 9.949, 3.07], [6.662, 3.886, 10.331], [3.903, 10.117, 3.114], [8.969, 8.293, 7.597], [6.505, 5.349, 6.189], [0.44, 1.26, 10.396], [10.299, 3.367, 2.96], [8.415, 3.053, 7.329], [7.684, 10.341, 0.864], [2.332, 1.603, 6.164]], "P": [[6.017, 7.134, 2.473], [3.36, 9.154, 9.533], [3.634, 6.515, 9.131], [1.017, 7.051, 4.069], [1.396, 0.463, 5.436], [8.077, 0.476, 2.281], [4.011, 0.729, 2.074], [8.397, 9.585, 8.184], [5.671, 9.073, 6.076], [0.002, 7.779, 0.707]], "Si": [[0.256, 2.505, 9.335], [0.872, 5.07, 6.326], [6.775, 4.63, 1.305]]}}, "structure_relaxed_by_dft": {"cubic_cell_side_angstrom": 10.49, "positions_angstrom": {"Al": [[5.387, 1.352, 7.472], [1.71, 10.477, 0.293], [1.823, 2.926, 4.91], [9.478, 0.21, 0.236], [5.205, 3.004, 9.461], [1.277, 4.439, 2.544], [9.399, 6.729, 8.32], [2.399, 4.284, 0.001], [3.075, 7.044, 1.535], [8.792, 8.108, 3.318], [7.292, 5.706, 4.657], [4.02, 3.681, 2.191], [7.809, 3.913, 8.847], [3.38, 8.894, 4.172], [9.618, 3.376, 1.307], [9.367, 1.487, 6.804], [6.124, 10.345, 10.164], [6.947, 3.589, 6.362], [6.406, 6.37, 7.566], [2.379, 2.65, 7.644], [7.18, 0.951, 4.918], [9.321, 3.25, 4.384]], "O": [[8.111, 0.18, 7.127], [7.031, 1.158, 3.111], [1.129, 1.36, 4.219], [5.093, 0.372, 1.058], [9.378, 7.567, 1.682], [6.48, 6.293, 1.231], [1.311, 6.446, 5.484], [7.013, 8.262, 2.652], [5.045, 10.186, 6.946], [8.817, 1.68, 5.081], [1.747, 3.152, 9.244], [4.1, 6.761, 0.052], [2.204, 4.1, 6.55], [0.263, 2.103, 7.789], [2.867, 5.174, 1.658], [4.581, 8.368, 5.286], [2.426, 7.519, 3.496], [2.567, 3.714, 3.554], [5.948, 6.234, 3.69], [1.317, 7.144, 1.049], [4.832, 9.295, 9.47], [6.174, 1.984, 5.967], [10.083, 7.33, 9.815], [10.476, 5.598, 7.534], [4.026, 2.328, 8.098], [8.503, 6.865, 4.488], [4.309, 2.017, 2.782], [2.461, 10.314, 9.116], [7.878, 5.797, 8.51], [3.961, 3.407, 0.254], [4.798, 6.19, 8.233], [7.8, 4.006, 4.695], [0.223, 9.402, 0.692], [6.372, 8.019, 6.903], [9.344, 3.219, 9.868], [7.222, 9.317, 9.101], [0.208, 3.884, 5.363], [2.976, 7.891, 8.645], [0.811, 4.018, 0.863], [0.158, 0.186, 6.251], [2.637, 0.929, 1.395], [8.306, 4.433, 1.685], [6.038, 1.341, 9.186], [0.571, 5.874, 3.233], [2.209, 9.717, 5.21], [6.165, 3.671, 8.036], [2.557, 5.477, 9.133], [6.642, 9.772, 5.098], [9.092, 1.487, 1.595], [5.682, 4.098, 2.306], [2.854, 8.953, 0.506], [4.592, 7.67, 2.292], [9.452, 10.31, 9.048], [0.102, 8.223, 4.006], [8.872, 9.951, 3.063], [6.653, 3.895, 10.327], [3.903, 10.117, 3.109], [8.972, 8.298, 7.608], [6.51, 5.349, 6.187], [0.445, 1.258, 10.4], [10.298, 3.368, 2.956], [8.418, 3.049, 7.328], [7.681, 10.347, 0.861], [2.329, 1.589, 6.169]], "P": [[6.018, 7.145, 2.476], [3.359, 9.15, 9.542], [3.654, 6.511, 9.138], [1.016, 7.045, 4.061], [1.385, 0.463, 5.443], [8.077, 0.473, 2.28], [4.015, 0.726, 2.071], [8.397, 9.587, 8.19], [5.672, 9.086, 6.073], [10.49, 7.778, 0.71]], "Si": [[0.256, 2.508, 9.341], [0.874, 5.073, 6.329], [6.773, 4.643, 1.301]]}}, "run_times": ["melt and quench on the learned potential PET-MAD-S 1.6 (with VASP's single points, to correct its pressure), 6 runs (97 to 102 atoms): 5,980 to 7,479 s each on 4 vCPUs (AMD EPYC).", "r²SCAN+rVV10 relaxation in VASP, 6 runs (97 to 102 atoms): 192 to 447 s each on 16 vCPUs (AMD EPYC, Intel Xeon).", "r²SCAN response to a field in VASP, 4 runs (99 to 102 atoms): 781 to 2,260 s each on 16 vCPUs (AMD EPYC).", "r²SCAN+rVV10 force constants in VASP, 4 runs (99 to 102 atoms): 499 to 716 s each on 16 vCPUs (AMD EPYC).", "r²SCAN+rVV10 elastic constants in VASP, 6 runs (97 to 102 atoms): 581 to 1,709 s each on 16 vCPUs (AMD EPYC).", "HSE06 levels in VASP, 4 runs (99 to 102 atoms): 84 to 122 s each on 16 vCPUs (AMD EPYC, Intel Xeon).", "r²SCAN optical spectrum in VASP, 4 runs (99 to 102 atoms): 290 to 890 s each on 16 vCPUs (AMD EPYC, Intel Xeon)."]}